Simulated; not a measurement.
{"formula": "Cd3ZnTe4", "space_group": "I-42m", "property": "refractive index and optical absorption", "method": {"name": "r²SCAN+rVV10 by independent particles, moved to HSE06's gap, without excitons, local fields, phonons or spin–orbit coupling", "program": "dft", "known_error": "In our tests on 54 crystals with direct gaps over 1.2 eV, it missed the refractive index measured below the gap by 3% on average, while Abbe numbers were about a quarter too high, and absorption near the edge was often only half the measured."}, "notes": ["The onsets share the error of HSE06's gap. In our tests on 150 semiconductors to which it gave 1 to 4 eV, HSE06 missed the measured gap by 0.3 eV on average, and was up to about 1 eV too narrow in ionic ones.", "The remaining notes are on the crystal's structure and ground state.", "The gap in r²SCAN+rVV10 is typically 20 to 30% too narrow, by our tests.", "With spin–orbit coupling a gap in r²SCAN+rVV10 is usually too narrow, so it needn't be nearer the real one than the gap without."], "caution": "Some of these results are doubtful; see the notes after them.", "structure": {"cell": {"a": 6.41, "c": 12.792}, "sites": [["Cd", "2a", 0, 0, 0], ["Cd", "4d", 0, 0.5, 0.25], ["Zn", "2b", 0, 0, 0.5], ["Te", "8i", 0.2377, 0.2377, 0.3802]], "relaxed_in": "r²SCAN+rVV10", "starting_structure": "a calculated one from the Alexandria database"}, "values": {"refractive_index_at_long_wavelengths": 2.7, "electronic_permittivity": 7.28, "refractive_index_at_589_nm": 3.03, "birefringence_at_long_wavelengths": 0.005, "birefringence_at_589_nm": 0.001, "abbe_number": null, "onset_of_direct_absorption_at_1_per_μm_eV": 1.74, "onset_above_band_gap_eV": 0.03, "onset_of_direct_absorption_at_10_per_μm_eV": 2.91, "direct_absorption_at_589_nm_per_μm": 3.9, "efficiency_of_an_ideal_solar_cell_0.5_μm_thick_by_direct_absorption_percent": 26.9}, "ground_state": {"method": "r²SCAN+rVV10", "program": "dft", "energy_above_hull_meV_per_atom": 4, "magnetic_order": "none"}, "notes_on_the_results": {"notes": ["Every transition is moved up by 0.42 eV, which makes the least direct gap 1.71 eV, as in HSE06. That is also its band gap.", "The transition across r²SCAN+rVV10's least direct gap, at Γ, is allowed: its Kane energy 2|p|²/m is 13 eV, as a mean over polarisations. That is summed over the 3 transitions within about 0.03 eV of the lowest.", "The polarisations' onsets lie close together: their spread, from where one reaches 1 per μm to where all do, is 0.03 eV.", "Up to 9 eV, the mean ε₂, smoothed, has peaks of 18 at 5.2 eV and 9.0 at 6.5 eV.", "Light of 589 nm lies above the direct gap, so the index there is the real part of a complex one, which we haven't tested and which can change fast with the wavelength. The mean index rises by 0.1157 from 656 to 486 nm, for an Abbe number of 17.6, which doesn't count, since the crystal absorbs at or near those wavelengths.", "Sunlight (AM1.5G) offers 22.2 mA/cm² above the band gap of 1.71 eV, of which a film 500 nm thick on a mirror, with no reflection at its front, absorbs 20.7. With only the radiative loss of a perfect absorber with that gap, a film's efficiency would be 26.9%.", "Spin–orbit coupling, which is left out, narrows the least direct gap by 0.30 eV, and may move the onsets by as much. The absorption at 589 nm could then be much stronger. A solar cell's efficiency could be far from this one."]}, "run_times": {"this_property": ["HSE06 single point (8 atoms, 75 k-points): 70 s on 16 vCPUs (AMD EPYC).", "r²SCAN+rVV10 single point with independent-particle optics, 2 runs (8 atoms, 75 k-points): 31 s (1 k-point for the optics, 14 empty bands) and 2.4 min (46 empty bands) on 4 vCPUs (Intel Xeon).", "Together these used 30 vCPU-minutes."]}}